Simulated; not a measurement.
{"formula": "EuZn2Si2", "space_group": "I4/mmm", "property": "Mössbauer parameters", "of": {"nucleus": "151Eu"}, "method": {"name": "r²SCAN", "program": "dft", "known_error": "In our tests its isomer shifts missed 26 measured ones by 1.3 mm/s on average, of a range of 14."}, "notes": ["The parameters are for atoms at rest. Velocities are for the γ ray of 21.54 keV. The coupling is eQVzz, for the ground level's tabulated quadrupole moment Q of +903 mb (Stone, IAEA, INDC(NDS)-0833, 2021).", "The isomer shift is against EuF₃, from the density at the nucleus by a straight line that is fitted to the measured shifts of 26 sites. It spreads the shifts of Eu(II) about half as widely again as they are measured. For Eu(III) it has held only in oxides and a fluoride. Beside Cl and Br, r²SCAN left that ion partly divalent, and its shift 4 mm/s too low. We haven't compared this nucleus's calculated couplings with measured ones.", "Spin–orbit coupling is left out, which can move the gradients at and beside Eu. In our tests it moved some heavy elements' by next to nothing, and Bi's in Bi₂Se₃ by over half.", "The gradients are those of the magnetic state, whose order, uneven filling of the orbitals or slight distortion can give a site a gradient or an asymmetry that the structure's symmetry forbids.", "In a metal, Eu that is really trivalent or of intermediate valence can come out too nearly divalent, with a shift that is several mm/s too low.", "The remaining notes are on the crystal's structure and ground state.", "r²SCAN puts Eu's filled 4f levels too high, which narrows the gap of a compound of divalent Eu or closes it, and its volume can be 5% too small.", "r²SCAN can choose the wrong magnetic order in a metal."], "caution": "The crystal's structure or ground state is in some doubt; see the notes after the results.", "values": {"sites": {"Eu": {"isomer_shift_mm_per_s": -10.3, "quadrupole_coupling_mm_per_s": 5.56, "Vzz_1e21_V_per_m2": 4.43, "asymmetry": 0, "Vzz_axis": "along c"}}}, "structure": {"cell": {"a": 4.236, "c": 10.128}, "sites": [["Eu", "2a", 0, 0, 0], ["Zn", "4d", 0, 0.5, 0.25], ["Si", "4e", 0, 0, 0.3835]], "relaxed_in": "r²SCAN", "starting_structure": "a calculated one from the Materials Project"}, "ground_state": {"method": "r²SCAN", "program": "dft", "energy_above_hull_meV_per_atom": 0, "magnetic_order": "ferromagnetic"}, "notes_on_the_results": {"notes": ["No hyperfine field is given, since in our tests at Eu and Gd its contact part was 3 to 8 times the whole measured field.", "The remaining notes are on the crystal's structure and ground state.", "Learned potentials relaxed some other structures of this formula and put them higher, and DFT didn't calculate them, so one may still be lower."]}, "run_times": {"this_property": ["r²SCAN single point with electric field gradients (5 atoms, 4,608 k-points, spin-polarised): 38 s on 16 vCPUs (AMD EPYC).", "r²SCAN single point with electric field gradients (5 atoms, 2,025 k-points, spin-polarised): 38 s on 4 vCPUs (AMD EPYC).", "Together these used 13 vCPU-minutes."]}}